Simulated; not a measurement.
{"formula": "TaNbNiP", "space_group": "P2_1/m", "property": "optical response and colour of a metal", "method": {"name": "r²SCAN", "program": "dft", "known_error": "In our tests on 21 metals, its reflectance near 633 nm missed the measured one by 4 percentage points in the median, but by 19 to 28 in copper, TiN and AuAl₂, and in an earlier test by 38 in VN."}, "notes": ["The spectrum is that of independent particles, without local fields or spin–orbit coupling. The free electrons' damping isn't calculated, but taken as 0.1 eV. The transitions between bands are smeared by 0.1 eV, and their lifetimes, which would smooth peaks and dips, are left out.", "A reflectance is a flat surface's at normal incidence, and the colour is that of its mirror reflection in daylight. They and ε are means over polarisations. The film is free-standing and has that mean ε, and the sunlight is AM1.5G. The sphere is far smaller than the wavelength, and a value for a range is a mean over photon energy.", "The lowest plasmon is taken as the first energy at which ε₁ rises through zero with an ε₂ under 2, or under 5 if that zero is sharp. The strongest peak of energy loss can lie far higher. Over 8 eV ε₁ often grazes zero, so the plasmon can be many eV wide, and another zero could have counted. Its energy hasn't been tested against measurement."], "values": {"unscreened_plasma_energy_of_free_electrons_eV": 3.47, "least_unscreened_plasma_energy_over_polarisations_eV": 2.77, "polarisation_of_plasmon_and_onset": "in the direction in which the crystal conducts best", "lowest_plasmon_eV": 20.63, "interband_onset_eV": null, "reflectance_percent": {"450 nm": 50, "550 nm": 50, "633 nm": 53, "650 nm": 54}, "permittivity_at_633_nm": {"ε1": 5.3, "ε2": 24}, "interband_ε2": {"0.5 eV": 47, "0.75 eV": 33, "1 eV": 28, "1.25 eV": 28, "1.5 eV": 29, "2 eV": 23, "3 eV": 18, "5 eV": 12}, "colour_CIELAB": {"L*": 76, "a*": 2, "b*": 1, "C*": 2}, "sunlight_absorbed_by_an_opaque_piece_percent": 46, "daylight_through_a_10_nm_film_percent": 21, "width_of_hyperbolic_range_eV": 0.0, "absorption_of_a_small_sphere_in_water_um2_per_um3": {"400 to 700 nm": 11, "700 to 1350 nm": 4.1}, "mean_interband_ε2_from_800_to_2500_nm": 31}, "structure": {"cell": {"a": 5.005, "b": 3.493, "c": 6.991, "beta": 110.14}, "sites": [["Ta", "2e", 0.1908, 0.25, 0.4244], ["Nb", "2e", 0.1971, 0.25, 0.9236], ["Ni", "2e", 0.6374, 0.25, 0.7795], ["P", "2e", 0.6412, 0.25, 0.284]], "relaxed_in": "r²SCAN", "starting_structure": "a calculated one from the Open Quantum Materials Database"}, "ground_state": {"method": "r²SCAN", "program": "dft", "energy_above_hull_meV_per_atom": 37, "magnetic_order": "none"}, "notes_on_the_results": {"notes": ["The free electrons' plasma energy is 3.47 eV (4.1 along b, 3.4 at 6° from a and 2.8 nearly perpendicular to the ab plane). The plasmon is given for light polarised in the direction in which the crystal conducts best. That polarisation's ε₁ first rises through zero at 0.88 eV, but with an ε₂ of 24 that is too damped to count as a plasmon. The lowest zero that is sharp, or has little loss, is the plasmon at 20.63 eV.", "For light polarised in the direction in which the crystal conducts best, the ε₂ of the transitions between bands is already over 1 at 0.3 eV, the lowest energy that is looked at, so no onset is given. A clear window, in which it stays under 1 just above the plasmon, is looked for only where the plasmon lies under 5 eV.", "At 633 nm, depending on the polarisation, the reflectance runs from 52 to 54%, a contrast of 2 points.", "The absorption of a small sphere of it in water has no strong, clear peak between 0.5 and 5 eV, but rises to 40 μm² per μm³ by 5 eV. The sphere's plasmon needs ε₁ near −3.5 and a small ε₂.", "From 3.69 eV to 5.36 eV, ε₁ is negative for one polarisation and positive for another, and that is the widest of several such stretches. But to count as hyperbolic it has to be larger in size than ε₂ in both, and no such range is 0.05 eV wide. Within that stretch it comes nearest at 4.96 eV, where ε is −1.3 + 11i at 3° from a and 1.6 + 13i along b."]}, "run_times": {"this_property": ["r²SCAN single point with independent-particle optics (8 atoms, 540 k-points, 270-point k-mesh for the optics, 116 bands, k·p interpolation between the k-points): 87 s on 4 vCPUs (Intel Xeon)."]}}